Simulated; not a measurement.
{"formula": "Ba8RhAg6", "space_group": "R-3", "property": "Bader charges", "method": {"name": "r²SCAN, with Bader's analysis of the density", "program": "our DFT code", "known_error": "In our tests on over 100 crystals, our DFT code's and VASP's mean charges of an element differed by 0.01 e in the median, and by about 0.3 e at most, in perchlorates, where our DFT code's match a calculation with all the electrons."}, "notes": ["A Bader charge is not an oxidation state: in a salt it's usually smaller, and in an alloy it also counts how the atoms share the space.", "Our own script averages the atoms' charges, and gives any maximum of the density on a bond between two like atoms of a non-metal or metalloid to those atoms.", "Electrons between the atoms, as in an electride, count as an atom's unless the density has a maximum there."], "values": {"mean_charges_e": {"Ba": 1.1, "Rh": -1.73, "Ag": -1.17}, "mean_basin_volumes_Å3": {"Ba": 35.0, "Rh": 37.5, "Ag": 45.6}}, "structure": {"cell": {"a": 10.398, "c": 18.936}, "sites": [["Ba", "6c", 0, 0, 0.3413], ["Ba", "18f", 0.0178, 0.248, 0.0932], ["Rh", "3a", 0, 0, 0], ["Ag", "18f", 0.0087, 0.4157, 0.9392]], "relaxed_in": "r²SCAN", "starting_structure": "a calculated one from the Alexandria database"}, "ground_state": {"method": "r²SCAN", "program": "our DFT code", "energy_above_hull_meV_per_atom": 55, "magnetic_order": "none"}, "run_times": {"this_property": ["Our DFT code, r²SCAN single point with Bader charges (15 atoms, 162 k-points): 25 s on 16 vCPUs (Intel Xeon)."]}}